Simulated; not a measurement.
{"defect": "In in place of Hf", "place": "2.6 Å into the amorphous HfO₂ from interface 1, amorphous InGaZn₄O₇ under amorphous HfO₂", "stack": "amorphous HfO₂ on amorphous InGaZn₄O₇", "series": ["In on the Hf site of amorphous HfO₂ in a stack of amorphous HfO₂ on amorphous InGaZn₄O₇, by its depth at interface 1, amorphous InGaZn₄O₇ under amorphous HfO₂"], "model": "The clean cell has 263 atoms and is 11.0 × 11.0 Å in the plane. It repeats 14 Å of amorphous InGaZn₄O₇ and 12 Å of amorphous HfO₂, with no vacuum. The periodic stack has 14 Å of amorphous InGaZn₄O₇ and 12 Å of amorphous HfO₂, with two abrupt interfaces and no hydrogen. Both glasses were melted and quenched together, with walls to keep their cations from mixing, on the learned potential NEP89, and then annealed on the learned potential PET-MAD, while a restraint kept the layers from polarising along the normal. This one was chosen from 10 that r²SCAN relaxed, by their energies, gaps, built-in fields and odd coordinations. r²SCAN aged it by keeping whichever of 560 local disturbances lowered it, and relaxed its atoms and its period at a fixed area. It is one model of many possible local structures.", "method": "Plane-wave PAW DFT in our DFT code, with waves that fade out about a cutoff of 510 eV and end at 561, the one k-point (¼, ¼, ¼) and 0.01 eV of Gaussian smearing. The meta-GGA r²SCAN and the screened hybrid HSE06 each relaxed all the atoms, at a fixed lattice. The learned potential PET-MAD, which knows no charge, relaxed 44 starts near this site and proposed 17 forms. Rough neutral single points, and then the relaxed states' orbitals, suggested which charges could be stable with the Fermi level between about 0.0 and 4.1 eV on HSE06's scale below. No charge past ±4 was tried, nor past ±2 in a cell that differs from the clean one only by an O atom or an added H. r²SCAN relaxed the likeliest forms, and some that were built by rule, with the charge +1, 0 or −1. In each charge that it held, it also relaxed any new form among the lowest two that another learned potential found from those forms and 32 or more distortions. That search had two rounds, whose starts and forms are counted together, repeats included. The second had more and other distortions, and handed up to twice as many forms to r²SCAN. HSE06 relaxed the lowest of them and further starts, with the charge +1, 0 or −1. Each charge's lowest state was then solved again, in every functional, with a free spin and a search for lower electronic states. A charge counts only if it stays at the defect. Its periodic images are removed by this study's own solution of Komsa and Pasquarello's model, with a Gaussian charge and a fitted dipole between layers of calculated permittivity, lined up at the far atoms. As a check, HSE06 relaxed each state again in a cell of twice the area, without that search. A layer's band edges are calculated apart, in the same functional on a k-mesh, and lined up by the potential at its inner atoms. They are the bulk material's, and lack a thin layer's confinement, though a monolayer's are those of the lone sheet. A crystal's have r²SCAN's shift from spin–orbit coupling, which nothing else has, and a glass's lie in the tails of its bands. No energy has vibrations or temperature.", "known_errors": "Against 10 measured levels of dangling bonds at Si and SiC under SiO₂, HSE06 was 0.58 eV off on average (28% of the gap). That failed our check, as it did no better between like cases than predicting no change. On Si its +1/0 levels were on average 0.31 eV too low (28%), and its 0/−1 levels 0.13 eV too high (12%). On SiC those of a C adatom over a second-layer C, which may not be the measured centre, were 2.01 eV too high (62%). Against 46 measured levels of main-group defects in bulk crystals, placed in the middle of such stacks' channels, HSE06 gave a value for 43, and was 0.13 eV off on average (7% of the gap). That missed our marks, but beat predicting no change between like cases. Against 24 measured levels of transition metals placed likewise, HSE06 was 0.18 eV off on average (13% of the gap). That passed our check. Against 9 measured levels in insulators, which are less surely assigned, HSE06 gave a value for 7, and was 0.54 eV off on average (8% of the insulator's calculated gap), mostly too low. That missed our marks, but beat predicting no change between like cases. Against 36 measured valence offsets at insulators, HSE06 was 0.73 eV off on average (36% of their size), mostly too low. That missed our marks, but beat predicting no change between like cases. HSE06's isotropic hyperfine couplings were a median of 22% from 9 measured ones. That missed our marks, but beat predicting no change between like cases. A 4×4 k-mesh moved r²SCAN's formation energies of seven defects by up to 0.03 eV (about 1%) in a stack on Si that is 12 Å wide, and a Si vacancy's by 0.18 eV (about 5%) in one of 11 Å. The search for forms had one round unless the method says two, and it can miss a lower one, above all in a glass. After one round, a harder search put some charge over 0.1 eV lower in r²SCAN in 18 of 70 random defects, by 0.55 eV on average (19% of those formation energies) and up to 1.3. After two, a third round did so in 8 of 50 others, by 0.47 eV on average (23% of those formation energies) and up to 1.0. A state with fewer than two unpaired electrons had our DFT code's light search for lower electronic states, and its standard one lowered none of 180 such states. In 139 defects, VASP's r²SCAN levels on the same structures differed by 0.02 eV on average (0.8% of the first layer's HSE06 gap).", "notes": ["In HSE06 these atoms have left their sites in the clean stack, by up to 1.6 Å: in charge −1, O210. The energies and levels of such a charge include that rearrangement.", "In HSE06's charge +1 the stack's own anions have bonded to each other (O213–O258), which takes two holes. A level that makes such a bond may be the stack's own, and the search reaches it beside only some defects.", "The defect may have further levels in its own layer's wider gap, since a charge whose orbital lies in the bands of amorphous InGaZn₄O₇ can't be kept on it here.", "In HSE06 the valence band of amorphous HfO₂ reaches into the gap of amorphous InGaZn₄O₇, to 0.22 eV, so a level or a Fermi level under that lies in that band."], "conventions": "Edges, levels and orbitals count from each functional's own valence edge of amorphous InGaZn₄O₇, where that layer comes nearest to the defect. A formation energy has the Fermi level there, and exchanges atoms with tetragonal In and hcp Hf. A solid element has its r²SCAN structure, a dense k-mesh, and no spin unless it's Cr, Mn, Fe, Co or Ni. A hybrid's energy for a metal is a doubtful zero, as the program often warned there of an unstable state, and its search lowered Co and Ni by 0.1 to 0.3 eV an atom. Atoms keep their numbers in the clean stack. The near atoms' places count from the defect's centre, with z across the layers. Each is at its periodic image nearest that, so a bond may cross the cell's edge. An IAO charge is an atom's charge in our DFT code's intrinsic atomic orbitals. A distortion includes any shift of whole layers against each other, which so small a cell can exaggerate.", "the_site_in_the_clean_stack_in_HSE06": {"atoms": [{"atom": "Hf182", "bonds_angstrom": ["O 1.971", "O 2.056", "O 2.090", "O 2.216", "O 2.221", "O 2.223", "O 2.524"], "iao_charge": 1.56}]}, "band_edges_eV": {"HSE06": {"amorphous InGaZn₄O₇": {"valence": 0.0, "conduction": 2.47}, "amorphous HfO₂": {"valence": 0.22, "conduction": 5.78}}, "HISS": {"amorphous InGaZn₄O₇": {"valence": 0.0, "conduction": 3.4}, "amorphous HfO₂": {"valence": 0.26, "conduction": 6.61}}, "TASK": {"amorphous InGaZn₄O₇": {"valence": 0.0, "conduction": 2.25}, "amorphous HfO₂": {"valence": 0.04, "conduction": 5.36}}, "r²SCAN": {"amorphous InGaZn₄O₇": {"valence": 0.0, "conduction": 1.32}, "amorphous HfO₂": {"valence": 0.09, "conduction": 4.53}}}, "lowest held charges as the Fermi level rises through the gap of amorphous InGaZn₄O₇": {"HSE06": ["+1", "−1"], "HISS": ["+1", "−1"], "TASK": ["+1", "−1"], "r²SCAN": ["+1", "−1"]}, "charge_transition_levels": [{"charges": "+1/0", "eV": {"HSE06": 1.7, "HISS": 2.14, "TASK": 0.58, "r²SCAN": 0.65}, "against amorphous InGaZn₄O₇": {"in the gap": ["HSE06", "HISS", "TASK", "r²SCAN"]}, "in_HSE06": {"both_charges_can_be_the_lowest": false, "mass_weighted_distortion_angstrom_root_u": 6.5, "note": "The two charges differ in their bonds, so the distortion and any relaxation energy include that rebonding, which may have a barrier.", "from the edges of amorphous InGaZn₄O₇, eV": {"over_valence": 1.7, "under_conduction": 0.78}, "from the edges of amorphous HfO₂, eV": {"over_valence": 1.47, "under_conduction": 4.08}, "eV in a cell of twice the area": 1.66}}, {"charges": "+1/−1", "eV": {"HSE06": 1.5, "HISS": 1.98, "TASK": 0.49, "r²SCAN": 0.58}, "against amorphous InGaZn₄O₇": {"in the gap": ["HSE06", "HISS", "TASK", "r²SCAN"]}, "in_HSE06": {"both_charges_can_be_the_lowest": true, "mass_weighted_distortion_angstrom_root_u": 13.1, "note": "The two charges differ in their bonds, so the distortion and any relaxation energy include that rebonding, which may have a barrier.", "from the edges of amorphous InGaZn₄O₇, eV": {"over_valence": 1.5, "under_conduction": 0.97}, "from the edges of amorphous HfO₂, eV": {"over_valence": 1.28, "under_conduction": 4.28}, "eV in a cell of twice the area": 1.52}}, {"charges": "0/−1", "eV": {"HSE06": 1.3, "HISS": 1.82, "TASK": 0.4, "r²SCAN": 0.52}, "against amorphous InGaZn₄O₇": {"in the gap": ["HSE06", "HISS", "TASK", "r²SCAN"]}, "in_HSE06": {"both_charges_can_be_the_lowest": false, "mass_weighted_distortion_angstrom_root_u": 9.4, "note": "The two charges differ in their bonds, so the distortion and any relaxation energy include that rebonding, which may have a barrier.", "from the edges of amorphous InGaZn₄O₇, eV": {"over_valence": 1.3, "under_conduction": 1.17}, "from the edges of amorphous HfO₂, eV": {"over_valence": 1.08, "under_conduction": 4.47}, "at the fixed atoms of charge 0": {"vertical_level_eV": 3.04, "relaxation_energy_eV": 1.74}, "eV in a cell of twice the area": 1.39}}], "U = E(q+1) + E(q−1) − 2E(q), in eV, by q": {"0": {"HSE06": -0.39, "HISS": -0.32, "TASK": -0.17, "r²SCAN": -0.13}}, "charge_states": [{"charge": "+1", "formation_energy_eV": {"HSE06": 6.08, "HISS": 5.88, "r²SCAN": 6.88}, "in_HSE06": {"net_spin_moment_mu_B": 0, "atoms": [{"atom": "In264", "bonds_angstrom": {"O210": 2.1, "O136": 2.138, "O199": 2.194, "O233": 2.233, "O117": 2.235, "O213": 2.262}, "iao_charge": 1.19}, {"atom": "Zn37", "bonds_angstrom": {"O117": 1.959, "O137": 2.002, "O127": 2.024, "O220": 2.03}, "bond_angles_degrees": [101.9, 102.0, 102.9, 111.8, 113.5, 122.5], "iao_charge": 1.49, "iao_charge_in_the_clean_stack": 1.5}, {"atom": "O210", "bonds_angstrom": {"Hf175": 2.01, "In264": 2.1, "Hf158": 2.133}, "bond_angles_degrees": [105.6, 108.5, 145.7], "iao_charge": -0.79, "iao_charge_in_the_clean_stack": -0.84}, {"atom": "Hf150", "bonds_angstrom": {"O195": 2.01, "O80": 2.015, "O191": 2.03, "O239": 2.08, "O245": 2.239, "O234": 2.455}, "iao_charge": 1.55, "iao_charge_in_the_clean_stack": 1.57}, {"atom": "O196", "bonds_angstrom": {"Hf159": 2.077, "Hf163": 2.081, "Hf158": 2.153}, "bond_angles_degrees": [106.1, 125.1, 128.1], "iao_charge": -0.77, "iao_charge_in_the_clean_stack": -0.8}], "new_bonds_angstrom": {"O117–In264": 2.23, "O136–In264": 2.14, "Hf158–O210": 2.13, "O199–In264": 2.19, "O210–In264": 2.1, "O213–O258": 1.46, "O213–In264": 2.26, "O233–In264": 2.23}, "broken_bonds_angstrom": {"Zn37–O210": 3.46, "Hf150–O196": 2.93}, "largest_move_of_a_host_atom_angstrom": {"within 5 Å": 1.14, "beyond": 0.32}, "included_correction_for_periodic_images_eV": 0.01, "near_atoms_angstrom": {"In264": [-0.02, -0.07, 0.02], "O210": [-0.2, 1.99, -0.38], "O136": [-2.09, -0.35, -0.46], "O117": [0.73, -0.42, -2.05], "O199": [1.52, -1.62, 0.2], "O213": [0.79, 1.01, 1.84], "O233": [-1.2, -0.96, 1.69], "O192": [-0.77, -2.55, -0.88], "O77": [-2.21, 1.69, 1.36], "O258": [0.89, 0.2, 3.04], "Hf167": [1.14, -2.52, -1.63], "Hf161": [-2.32, -2.25, 0.41], "Hf158": [-0.45, 3.02, 1.47], "Zn37": [-0.31, 0.43, -3.47], "Zn32": [2.68, -0.02, -2.37], "Hf181": [-0.39, -1.68, 3.36], "O127": [-2.15, -0.36, -3.17], "Zn26": [-1.65, -2.22, -2.69], "Hf175": [-0.16, 3.41, -1.79], "O195": [0.55, 4.33, -0.07], "O220": [-0.33, 2.44, -3.75], "O80": [1.65, -4.11, 1.39], "O191": [1.8, -4.44, -1.67], "O196": [0.91, 4.39, 2.42], "O137": [0.33, -0.54, -5.1], "O234": [3.95, -3.8, 0.0], "Hf159": [0.51, -4.69, 3.12], "Hf163": [2.83, 3.92, 3.08], "Hf150": [2.17, -5.5, 0.02], "O245": [3.89, 4.52, -1.02], "O239": [3.54, 4.9, 1.47]}}, "change of HSE06's formation energy in a cell of twice the area, eV": 0.09, "higher_forms_without_the_electronic_search": {"HSE06": [{"eV_higher": 0.15, "net_spin_moment_mu_B": 0, "new_bonds_angstrom": {"O117–In264": 2.23, "O136–Hf164": 2.36, "O136–Hf168": 2.74, "Hf158–O210": 2.2, "O192–In264": 2.35, "O199–In264": 2.17, "O210–In264": 2.09, "O213–O258": 1.46, "O213–In264": 2.25, "O233–In264": 2.16}, "broken_bonds_angstrom": {"Zn37–O210": 3.38, "Hf150–O196": 2.88, "Hf161–O251": 2.83}}], "r²SCAN": [{"eV_higher": 0.12, "net_spin_moment_mu_B": 0, "new_bonds_angstrom": {"O117–In264": 2.25, "O136–Hf164": 2.37, "O136–Hf168": 2.73, "Hf158–O210": 2.2, "O192–In264": 2.33, "O199–In264": 2.17, "O210–In264": 2.09, "O213–O258": 1.49, "O213–In264": 2.26, "O233–In264": 2.17}, "broken_bonds_angstrom": {"Zn37–O210": 3.38, "Hf150–O196": 2.89}}, {"eV_higher": 0.32, "net_spin_moment_mu_B": 0, "new_bonds_angstrom": {"O117–In264": 2.2, "O136–In264": 2.12, "Hf158–O210": 2.13, "Hf175–O213": 2.08, "O192–In264": 2.33, "O199–In264": 2.16, "O210–O213": 1.51, "O210–In264": 2.15, "O213–In264": 2.33, "O233–In264": 2.19}, "broken_bonds_angstrom": {"Zn37–O210": 4.25, "Hf175–O210": 3.14}}]}}, {"charge": "0", "formation_energy_eV": {"HSE06": 7.78, "HISS": 8.02, "r²SCAN": 7.53}, "in_HSE06": {"net_spin_moment_mu_B": 1, "atoms": [{"atom": "In264", "bonds_angstrom": {"O136": 2.125, "O213": 2.147, "O210": 2.161, "O117": 2.217, "O233": 2.228, "O199": 2.233}, "iao_charge": 1.19}, {"atom": "O213", "bonds_angstrom": {"Hf158": 2.141, "In264": 2.147}, "bond_angles_degrees": [105.6], "iao_charge": -0.5, "iao_charge_in_the_clean_stack": -0.74}, {"atom": "Zn37", "bonds_angstrom": {"O117": 1.958, "O137": 2.014, "O127": 2.023, "O220": 2.034}, "bond_angles_degrees": [101.7, 101.8, 102.1, 110.6, 113.9, 124.0], "iao_charge": 1.49, "iao_charge_in_the_clean_stack": 1.5}, {"atom": "O210", "bonds_angstrom": {"Hf175": 1.967, "In264": 2.161, "Hf158": 2.196}, "bond_angles_degrees": [103.2, 105.4, 146.9], "iao_charge": -0.76, "iao_charge_in_the_clean_stack": -0.84}, {"atom": "Hf150", "bonds_angstrom": {"O80": 2.006, "O195": 2.016, "O191": 2.039, "O239": 2.068, "O245": 2.26, "O234": 2.434}, "iao_charge": 1.54, "iao_charge_in_the_clean_stack": 1.57}, {"atom": "O196", "bonds_angstrom": {"Hf159": 2.084, "Hf163": 2.098, "Hf158": 2.141}, "bond_angles_degrees": [107.2, 123.8, 127.8], "iao_charge": -0.78, "iao_charge_in_the_clean_stack": -0.8}], "new_bonds_angstrom": {"O117–In264": 2.22, "O136–In264": 2.12, "Hf158–O210": 2.2, "O199–In264": 2.23, "O210–In264": 2.16, "O213–In264": 2.15, "O233–In264": 2.23}, "broken_bonds_angstrom": {"Zn37–O210": 3.34, "Hf150–O196": 2.87}, "largest_move_of_a_host_atom_angstrom": {"within 5 Å": 1.03, "beyond": 0.31}, "hirshfeld_spins": {"O213": 0.78}, "hyperfine_couplings_MHz": [{"atom": "O213", "isotope": "O-17", "isotropic": -49.3, "principal_values": [-302.5, 76.1, 78.6]}, {"atom": "In264", "isotope": "In-115", "isotropic": -175.8, "principal_values": [-178.8, -175.1, -173.4]}, {"atom": "O210", "isotope": "O-17", "isotropic": -31.5, "principal_values": [-71.7, -12.0, -10.8]}, {"atom": "O258", "isotope": "O-17", "isotropic": -26.2, "principal_values": [-55.5, -11.7, -11.6]}], "localised_orbitals": [{"eV": 2.79, "spin": "down", "filling": 0.0, "share_on_the_near_atoms": 0.92, "largest_shares": {"O213": 0.7, "O210": 0.11}}], "included_correction_for_periodic_images_eV": -0.01, "near_atoms_angstrom": {"In264": [0.0, 0.0, 0.0], "O136": [-2.04, -0.38, -0.45], "O213": [0.9, 1.4, 1.36], "O210": [-0.39, 2.06, -0.53], "O117": [0.74, -0.4, -2.05], "O233": [-1.1, -0.91, 1.7], "O199": [1.55, -1.6, 0.18], "O192": [-0.74, -2.58, -0.89], "O77": [-2.22, 1.7, 1.36], "Hf167": [1.16, -2.5, -1.63], "Hf161": [-2.23, -2.26, 0.46], "Hf158": [-0.43, 3.07, 1.42], "Zn37": [-0.3, 0.47, -3.46], "Zn32": [2.7, 0.0, -2.34], "O258": [1.02, 0.01, 3.46], "Hf181": [-0.3, -1.59, 3.4], "Zn26": [-1.64, -2.19, -2.66], "O127": [-2.14, -0.34, -3.16], "Hf175": [-0.16, 3.49, -1.85], "O195": [0.57, 4.35, -0.11], "O220": [-0.33, 2.47, -3.79], "O80": [1.68, -4.08, 1.39], "O191": [1.82, -4.42, -1.67], "O196": [0.92, 4.44, 2.37], "O137": [0.33, -0.51, -5.1], "O234": [3.97, -3.8, -0.01], "Hf159": [0.5, -4.67, 3.13], "Hf163": [2.82, 3.89, 3.07], "Hf150": [2.19, -5.46, 0.04], "O245": [3.9, 4.53, -1.05], "O239": [3.55, 4.89, 1.45]}}, "change of HSE06's formation energy in a cell of twice the area, eV": 0.05, "higher_forms_without_the_electronic_search": {"HSE06": [{"eV_higher": 0.14, "net_spin_moment_mu_B": 1, "new_bonds_angstrom": {"O117–In264": 2.21, "O136–In264": 2.18, "Hf158–O210": 2.2, "Hf168–O210": 2.17, "Hf181–O237": 2.46, "O199–In264": 2.2, "O213–In264": 2.0, "O233–In264": 2.2}, "broken_bonds_angstrom": {"Zn37–O210": 3.63, "Hf150–O196": 2.91, "Hf168–O218": 3.35, "Hf181–O251": 2.95}}], "r²SCAN": [{"eV_higher": 0.09, "net_spin_moment_mu_B": 1, "new_bonds_angstrom": {"O117–In264": 2.22, "O136–In264": 2.18, "Hf158–O210": 2.21, "Hf168–O210": 2.17, "Hf181–O237": 2.52, "O199–In264": 2.21, "O213–In264": 2.01, "O233–In264": 2.23}, "broken_bonds_angstrom": {"Zn37–O210": 3.61, "Hf150–O196": 2.91, "Hf168–O218": 3.33, "Hf181–O251": 2.85}}, {"eV_higher": 0.13, "net_spin_moment_mu_B": 1, "new_bonds_angstrom": {"O136–Hf164": 2.27, "O192–In264": 2.42, "O199–In264": 2.14, "O210–In264": 2.08, "O213–In264": 2.04, "O233–In264": 2.17}}, {"eV_higher": 0.17, "net_spin_moment_mu_B": 1, "new_bonds_angstrom": {"O117–In264": 2.26, "O136–Hf164": 2.27, "Hf158–O210": 2.32, "O199–In264": 2.16, "O210–In264": 2.16, "O213–In264": 2.07, "O233–In264": 2.19}, "broken_bonds_angstrom": {"Zn37–O210": 3.08}}, {"eV_higher": 0.35, "net_spin_moment_mu_B": 1, "new_bonds_angstrom": {"O117–In264": 2.47, "O136–Hf164": 2.3, "O136–Hf168": 2.82, "O192–In264": 2.3, "O199–In264": 2.15, "O210–In264": 2.06, "O213–In264": 2.15, "O233–In264": 2.18}}]}}, {"charge": "−1", "formation_energy_eV": {"HSE06": 9.08, "HISS": 9.84, "r²SCAN": 8.05}, "in_HSE06": {"net_spin_moment_mu_B": 0, "atoms": [{"atom": "In264", "bonds_angstrom": {"O213": 1.993, "O136": 2.131, "O117": 2.204, "O233": 2.206, "O199": 2.236}, "iao_charge": 1.18}, {"atom": "Zn37", "bonds_angstrom": {"O117": 1.964, "O127": 2.026, "O137": 2.042, "O220": 2.047}, "bond_angles_degrees": [98.4, 101.6, 103.1, 110.8, 114.0, 125.2], "iao_charge": 1.49, "iao_charge_in_the_clean_stack": 1.5}, {"atom": "O210", "bonds_angstrom": {"Hf175": 1.934, "Hf168": 2.181, "Hf158": 2.231}, "bond_angles_degrees": [93.7, 106.5, 130.0], "iao_charge": -0.76, "iao_charge_in_the_clean_stack": -0.84}, {"atom": "Hf150", "bonds_angstrom": {"O80": 2.006, "O195": 2.025, "O191": 2.054, "O239": 2.071, "O245": 2.281, "O234": 2.333}, "iao_charge": 1.55, "iao_charge_in_the_clean_stack": 1.57}, {"atom": "O196", "bonds_angstrom": {"Hf159": 2.067, "Hf163": 2.086, "Hf158": 2.142}, "bond_angles_degrees": [108.5, 122.3, 128.3], "iao_charge": -0.77, "iao_charge_in_the_clean_stack": -0.8}, {"atom": "Hf168", "bonds_angstrom": {"O77": 2.036, "O238": 2.054, "O254": 2.154, "O250": 2.17, "O131": 2.179, "O210": 2.181, "O139": 2.276}, "iao_charge": 1.56, "iao_charge_in_the_clean_stack": 1.53}, {"atom": "O218", "bonds_angstrom": {"Hf164": 2.061, "Hf154": 2.061, "Hf157": 2.143}, "bond_angles_degrees": [101.3, 108.4, 144.2], "iao_charge": -0.77, "iao_charge_in_the_clean_stack": -0.79}], "new_bonds_angstrom": {"O117–In264": 2.2, "O136–In264": 2.13, "Hf158–O210": 2.23, "Hf168–O210": 2.18, "O199–In264": 2.24, "O213–In264": 1.99, "O233–In264": 2.21}, "broken_bonds_angstrom": {"Zn37–O210": 3.6, "Hf150–O196": 2.96, "Hf168–O218": 3.32}, "largest_move_of_a_host_atom_angstrom": {"within 5 Å": 1.56, "beyond": 0.4}, "included_correction_for_periodic_images_eV": 0.03, "near_atoms_angstrom": {"In264": [0.03, 0.0, 0.07], "O213": [0.8, 1.57, 1.03], "O136": [-1.99, -0.36, -0.49], "O117": [0.73, -0.34, -1.99], "O233": [-1.09, -0.95, 1.71], "O199": [1.54, -1.64, 0.19], "O192": [-0.75, -2.62, -0.92], "O210": [-1.17, 2.58, -0.59], "O77": [-2.24, 1.66, 1.48], "Hf161": [-2.22, -2.25, 0.45], "Hf167": [1.16, -2.5, -1.63], "Hf158": [-0.38, 3.06, 1.44], "Zn37": [-0.3, 0.53, -3.41], "Zn32": [2.71, 0.02, -2.31], "O258": [1.03, -0.03, 3.53], "Hf181": [-0.3, -1.6, 3.43], "Zn26": [-1.63, -2.17, -2.69], "O127": [-2.12, -0.34, -3.19], "Hf164": [-3.01, 0.23, 2.63], "Hf175": [-0.19, 3.69, -1.84], "Hf168": [-3.26, 2.68, 0.04], "O131": [-3.21, 2.02, -2.03], "O195": [0.7, 4.34, -0.12], "O220": [-0.37, 2.55, -3.75], "O80": [1.74, -4.1, 1.44], "Hf154": [4.61, 0.75, 0.7], "O254": [-4.61, 1.04, -0.29], "O139": [-2.08, 4.24, 1.21], "O191": [1.79, -4.41, -1.69], "O137": [0.3, -0.46, -5.1], "O196": [0.95, 4.44, 2.41], "O234": [3.91, -3.74, -0.09], "O218": [-4.95, 0.78, 2.17], "Hf159": [0.52, -4.68, 3.16], "Hf163": [2.84, 3.88, 3.07], "Hf150": [2.29, -5.42, 0.03], "O238": [-3.94, 4.42, -0.82], "O250": [-4.94, 3.36, 1.23], "O245": [3.97, 4.53, -1.09], "O239": [3.62, 4.83, 1.43], "Hf157": [-5.14, 2.61, 3.27]}}, "change of HSE06's formation energy in a cell of twice the area, eV": 0.14, "higher_forms_without_the_electronic_search": {"HSE06": [{"eV_higher": 0.25, "net_spin_moment_mu_B": 0, "new_bonds_angstrom": {"O136–Hf164": 2.26, "O192–In264": 2.49, "O199–In264": 2.14, "O210–In264": 2.07, "O213–In264": 2.03, "O233–In264": 2.14}}], "r²SCAN": [{"eV_higher": 0.17, "net_spin_moment_mu_B": 0, "new_bonds_angstrom": {"O136–Hf164": 2.27, "O192–In264": 2.45, "O199–In264": 2.15, "O210–In264": 2.07, "O213–In264": 2.04, "O233–In264": 2.15}}, {"eV_higher": 0.24, "net_spin_moment_mu_B": 0, "new_bonds_angstrom": {"O117–In264": 2.42, "O136–In264": 2.17, "O199–In264": 2.23, "O210–In264": 2.12, "O213–In264": 2.05, "O233–In264": 2.32}}, {"eV_higher": 0.52, "net_spin_moment_mu_B": 0, "new_bonds_angstrom": {"O81–In264": 2.38, "O117–In264": 2.29, "O136–Hf164": 2.28, "O199–In264": 2.11, "O210–In264": 2.08, "O213–In264": 2.01}}]}}], "to_add_to_HSE06's_formation_energies_eV": {"with Hf from amorphous HfO₂ that is in equilibrium with the element O": -10.39}, "agreement_of_the_functionals": {"formation_energies_of_one_sign": "3 of 3"}, "run_times": ["r²SCAN relaxation in our DFT code, 16 runs (263 atoms): 108 to 2,962 s each on 16 vCPUs (AMD EPYC, Intel Xeon, Intel Xeon 6975P-C, Intel Xeon Platinum 8488C).", "search of the defect's forms with the learned potential PET-MAD, 2 runs (263 atoms): 285 to 345 s each on 16 vCPUs (AMD EPYC).", "r²SCAN single point with a search for lower states in our DFT code (263 atoms): 173 s on 32 vCPUs (AMD EPYC).", "r²SCAN rough single points on the proposed forms in our DFT code, 4 runs (263 atoms): 88 to 420 s each on 16 vCPUs (AMD EPYC, Intel Xeon).", "relaxations with a learned potential, and not DFT, 6 runs (263 atoms): 8 to 21 s each on one shared H100.", "r²SCAN relaxation in our DFT code, 4 runs (263 atoms): 16 to 23 s each on one H100.", "r²SCAN single point with a search for lower states in our DFT code, 3 runs (263 atoms): 18 to 19 s each on one H100.", "HSE06 relaxation in our DFT code, 2 runs (263 to 526 atoms): 42 to 44 s each on one H200.", "HSE06 single point with a search for lower states in our DFT code (263 atoms): 1,211 s on 32 vCPUs (AMD EPYC).", "HSE06 relaxation in our DFT code, 9 runs (263 to 526 atoms): 24 to 201 s each on one H100.", "HSE06 single point with a search for lower states in our DFT code, 4 runs (263 atoms): 66 to 101 s each on one H100.", "HISS single point with a search for lower states in our DFT code, 3 runs (263 atoms): 82 to 95 s each on one H100.", "HISS single point with a search for lower states in our DFT code (263 atoms): 1,617 s on 32 vCPUs (AMD EPYC).", "TASK single point with a search for lower states in our DFT code, 3 runs (263 atoms): 19 to 20 s each on one H100.", "TASK single point with a search for lower states in our DFT code (263 atoms): 174 s on 32 vCPUs (AMD EPYC)."]}